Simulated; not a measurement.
{"formula": "Cr3(PO4)2", "space_group": "P-1", "property": "band gap and magnetic moments under pressure", "method": {"name": "r²SCAN+U (U = 1 eV on Cr), from cells of slightly less and more volume with the shape and atoms relaxed, at 0 K", "program": "dft", "known_error": "In our tests of r²SCAN on nine mostly stiff crystals without moments, the gap's dE/d ln V was on average 1.0 eV from the measured one and its dE/dP 7 meV per GPa, though a soft crystal's error per GPa can be many times that, and those tests say nothing of a magnet's slopes."}, "notes": ["The remaining notes are on the crystal's structure and ground state.", "In our tests on oxides, the gap in r²SCAN with a U missed measured ones by 0.5 eV on average, and was about as often too wide as too narrow.", "r²SCAN+U can choose the wrong magnetic order, or give one to a crystal that really has none."], "caution": "Some of these results are doubtful; see the notes after them.", "structure": {"cell": {"a": 4.929, "b": 5.5, "c": 6.355, "alpha": 74.17, "beta": 87.67, "gamma": 69.36}, "sites": [["Cr", "1a", 0, 0, 0], ["Cr", "2i", 0.273, 0.2164, 0.3205], ["P", "2i", 0.3615, 0.3393, 0.7826], ["O", "2i", 0.1626, 0.6214, 0.6638], ["O", "2i", 0.2336, 0.2309, 0.0019], ["O", "2i", 0.3332, 0.6674, 0.1704], ["O", "2i", 0.3714, 0.1385, 0.6459]], "relaxed_in": "r²SCAN+U (U = 1 eV on Cr)", "starting_structure": "a calculated one from the Open Quantum Materials Database"}, "values": {"gap_slope_with_pressure_meV_per_GPa": -86.7, "gap_slope_with_log_volume_eV": 4.77, "least_direct_gap_slope_with_log_volume_eV": null, "log_moment_slope_with_log_volume": 0.07, "hydrostatic_bulk_modulus_GPa": 55.0}, "ground_state": {"method": "r²SCAN+U", "program": "dft", "energy_above_hull_meV_per_atom": 40, "band_gap_eV": 2.65, "magnetic_order": "antiferromagnetic"}, "notes_on_the_results": {"notes": ["With 2% less and more volume (steps of 0.02 in ln V), and the shape and atoms relaxed, in the same magnetic order, the pressure changes by +1.24 and −0.96 GPa, which is a bulk modulus of 55.0 GPa. Each 1% of volume changes a by 0.26%, b by 0.61% and c by 0.11%, and the angles too.", "The r²SCAN+U gap changes by −91 meV when squeezed and by +100 meV when stretched, so dE/d ln V is 4.77 eV and dE/dP is −86.7 meV per GPa.", "The least direct gap changes by −74 meV when squeezed and by +88 meV when stretched. Those make no single slope. The squeezed side alone gives a dE/d ln V of 3.72 eV and the stretched side 4.39, and neither counts as a result.", "The integral of the spin density's size, which is 0.92 μB per atom, changes by −0.14% when squeezed and by +0.12% when stretched, so d ln m/d ln V is 0.07."]}, "run_times": {"this_property": ["r²SCAN+U relaxation in a fixed cell, 11 runs (26 atoms, 160 k-points, spin-polarised): from 48 s (2 steps) to 2.1 min (5 steps) on 16 vCPUs, summing to 19 min.", "r²SCAN+U single point with band energies, 3 runs (26 atoms, 160 k-points, spin-polarised): from 29 s to 37 s (both of those: bands at 57 k-points) on 16 vCPUs (AMD EPYC), summing to 99 s.", "Together these used 5.6 vCPU-hours."]}}